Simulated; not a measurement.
{"formula": "Mg3BN3", "space_group": "P6_3/mmc", "property": "point defect", "of": {"defect": "O on N's site", "site": ["N", "2c", "1/3", "2/3", 0.25]}, "method": {"name": "r²SCAN supercell at one k-point, searched from several starting structures in PBEsol, relaxed in VASP, given its energies by single points in our DFT code, corrected for its size, and set against HSE06's band edges", "program": "VASP 6.6.1 for the supercells' structures, with our DFT code for their energies, our DFT code for the band edges and the permittivity, and pydefect 0.10.1 for the correction", "known_error": "Twenty donors' levels were 0.15 eV from measured ones on average, but the seven deeper than 0.1 eV were 0.4 off and the worst 1.4; formation energies were 0.5 eV off for Schottky and Frenkel pairs, nearly all in halides, and a like calculation of neutral oxygen vacancies was 0.8 eV off. All those tests but the oxygen vacancies' had VASP's energies for the supercells, and not our DFT code's. The cells weren't relaxed again in our DFT code, which would usually change the energies only slightly."}, "notes": ["Charges from +1 to −1 were calculated, in a supercell of 126 atoms whose images lie 10.6 Å apart. There, at one mean-value k-point, away from Γ, VASP relaxed nine defect structures with PBEsol, and then, with r²SCAN, the best at each charge that the defect held. A relaxation stops, often at its first step in the second functional, once it is predicted to gain under 4 meV more in the first or 8 meV in the second, and that gain is counted. One that runs out of steps may have up to 50 meV left. The size correction (after Kumagai and Oba) uses a static permittivity of 6.3 to 13.6 by axis. Of two sites it is on the one that is lowest at a charge of +1, by 2.00 eV in PBEsol. Its other charges were started only there, and on another site its levels may differ.", "The remaining notes are on the crystal's structure and ground state.", "The gap in r²SCAN is typically 20 to 30% too narrow, by our tests."], "caution": "Some of these results are doubtful; see the notes after them.", "structure": {"cell": {"a": 3.535, "c": 16.006}, "sites": [["Mg", "2b", 0, 0, 0.25], ["Mg", "4f", "1/3", "2/3", 0.1227], ["B", "2a", 0, 0, 0], ["N", "2c", "1/3", "2/3", 0.25], ["N", "4e", 0, 0, 0.0837]], "relaxed_in": "r²SCAN", "starting_structure": "a measured one from the Crystallography Open Database"}, "values": {"host_band_gap_eV": 2.53, "stable_charges": [1, 0], "transition_levels": [{"charges": "+1/0", "above_valence_band_eV": 2.46, "below_conduction_band_eV": 0.07, "kind": "shallow donor"}], "formation_energy_with_fermi_level_at_valence_band_top_eV": {"+1": -1.64, "0": 0.82}, "formation_energy_with_fermi_level_in_mid_gap_eV": -0.37, "growth_for_these_energies": {"favours_the_defect": "most", "chemical_potentials_from_elements_at_0_K_eV": {"O": -5.95, "N": -2.31}, "in_equilibrium_with": ["the phases into which the crystal would decompose, in its place", "elemental Mg", "solid BN from the Materials Project", "solid MgO from the Materials Project"]}}, "ground_state": {"method": "r²SCAN", "program": "our DFT code", "energy_above_hull_meV_per_atom": 16, "magnetic_order": "none"}, "notes_on_the_results": {"notes": ["Aligned by the mean electrostatic potential, HSE06's valence-band top lies 0.60 eV below r²SCAN's, and its conduction-band bottom 0.15 eV above r²SCAN's, whose gap is 1.78 eV with the supercell's settings. Unless it is said below, a deep level stays put while those edges move, so its depth changes by that edge's shift.", "The formation energies and levels are from single points in our DFT code with r²SCAN, at the same k-point, on the structures that VASP relaxed: the perfect cell's and the defect's at charges of +1 and −1. The elements' energies are our DFT code's too, as the chemical potentials are. The structures, the spins, the orbitals that decide which states count and the band masses are VASP's. So are r²SCAN's own gap and band edges above.", "The level (+1/0) is shallow: no deeper state of its electron was found by a search that began in PBEsol, and a hydrogen-like model with a calculated band mass of 0.35 free-electron masses binds it by roughly 0.071 eV.", "At a charge of +1, it has 5 Mg at 2.06 to 2.10 Å, where N had 5 Mg at 2.04 Å.", "These energies put the crystal 16 meV per atom above its competing phases of other formulas, which is within the functional's error, so it is taken as level with them, which narrows the chemical potentials' range or fixes them.", "At a charge of −1 the extra electrons spread widely from each of the search's usual starting structures that settled in PBEsol, whose conduction band lies too low. So three distorted starting structures were relaxed again at a k-point where that band lies 0.78 eV higher. The lowest structure that kept those electrons localised was relaxed in r²SCAN at the usual k-point, and kept them there too.", "With the Fermi level at the valence-band top, the formation energy is 4.25 eV at a charge of −1. By these runs that charge is never stable, and in a larger cell the defect may not keep it.", "N₂ and O₂ are taken as no richer than at 1000 K and 1 bar, and all else is at 0 K. With the Fermi level less than 1.64 eV above the valence-band top its energy is below zero, so it would form until it had pushed the Fermi level back.", "Only the nearest neighbours are listed, so longer bonds may be left out. HSE06 often makes so wide a gap too narrow, by a few tenths of an eV or, in the widest, by over 2 eV, so levels may lie further from one edge or both than is given, and one just inside the true gap may be missed. The edges' error also passes into the formation energies of charged states, and of those with a shallow or localised carrier.", "The remaining notes are on the crystal's structure and ground state.", "Only estimates put some other structures of this formula higher, so one may still be lower. They rest partly on a stored DFT result in our DFT code's r²SCAN+rVV10, shifted by a fit to the scale of our DFT code's r²SCAN, and partly on a structure that a learned potential relaxed, and DFT didn't."]}, "run_times": {"this_property": ["Our DFT code, r²SCAN single point, 4 runs: from 6 s (14 atoms, 98 k-points) to 34 s (126 atoms, 1 k-point) on 4 vCPUs, summing to 97 s.", "Our DFT code, HSE06 single point (14 atoms, 98 k-points): 17 s on 16 vCPUs (AMD EPYC).", "Our DFT code, r²SCAN single point with band energies (14 atoms, 128 k-points, bands at 4 k-points): 8 s on 4 vCPUs (AMD EPYC).", "Our DFT code, r²SCAN DFPT Γ-point phonons, permittivity and Born charges with their ground state (14 atoms, 128 k-points, further k-points of its own for the field's response): 18 s on 16 vCPUs (AMD EPYC).", "pydefect, finite-size charge corrections, 9 runs: 2 to 4 s each on 4 vCPUs (AMD EPYC), summing to 28 s.", "Its runs, timed or not, include those on the perfect crystal, and any on an element, but not those behind its hull of competing phases."]}}